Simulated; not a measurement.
{"formula": "Li7NbO6", "space_group": "R3", "property": "refractive index and optical absorption", "method": {"name": "r²SCAN by independent particles, moved to HSE06's gap, without excitons, local fields, phonons or spin–orbit coupling", "program": "dft", "known_error": "In our tests on 54 crystals with direct gaps over 1.2 eV, it missed the refractive index measured below the gap by 3% on average, while Abbe numbers were about a quarter too high, and absorption near the edge was often only half the measured."}, "notes": ["The onsets share the error of HSE06's gap. In our tests on 35 oxides of early transition metals to which it gave over 4 eV, HSE06's gap was always wider than the measured one, mostly an edge of absorption, by 1.0 eV on average.", "Coordinates of k are in the reciprocal axes of the conventional cell.", "The remaining notes are on the crystal's structure and ground state.", "In a wide-gap oxide of Ti, V, Nb, Ta, Mo or W, the gap in r²SCAN is typically 0 to 15% below the measured edge of absorption, by our tests."], "structure": {"cell": {"a": 5.516, "c": 14.576}, "sites": [["Li", "3a", 0, 0, 0], ["Li", "9b", 0.0065, 0.3886, 0.4619], ["Li", "9b", 0.0151, 0.7278, 0.5645], ["Nb", "3a", 0, 0, 0.3477], ["O", "9b", 0.0486, 0.6771, 0.095], ["O", "9b", 0.0549, 0.3531, 0.932]], "relaxed_in": "r²SCAN", "starting_structure": "a calculated one from the Materials Project"}, "values": {"refractive_index_at_long_wavelengths": 1.84, "electronic_permittivity": 3.4, "refractive_index_at_589_nm": 1.88, "refractive_index_at_589_nm_by_polarisation": {"across c": 1.87, "along c": 1.91}, "birefringence_at_long_wavelengths": 0.04, "birefringence_at_589_nm": 0.046, "abbe_number": 32, "onset_of_direct_absorption_at_1_per_μm_eV": 5.61, "onset_above_band_gap_eV": 0.25, "onset_of_direct_absorption_at_10_per_μm_eV": 5.66, "direct_absorption_at_589_nm_per_μm": 0, "efficiency_of_an_ideal_solar_cell_0.5_μm_thick_by_direct_absorption_percent": 0.0}, "ground_state": {"method": "r²SCAN", "program": "dft", "energy_above_hull_meV_per_atom": 39, "magnetic_order": "none"}, "notes_on_the_results": {"notes": ["Every transition is moved up by 1.12 eV, which makes the least direct gap 5.61 eV, as in HSE06. The band gap in HSE06 is 5.36 eV, and without phonons nothing is absorbed between the two.", "The transition across r²SCAN's least direct gap, at a point near k = (0.11, 0.4, 0.4), is weak: its Kane energy 2|p|²/m is 0.03 eV, as a mean over polarisations (0.03 across c and 0.04 along c). The first transition at that point whose mean Kane energy is 1 eV or more lies 0.95 eV higher. But absorption is strong just above that gap, so the transition across the least direct gap doesn't describe the edge.", "Up to 13 eV, the mean ε₂, smoothed, has peaks of 5.5 at 6.3 eV and 4.0 at 10.3 eV."]}, "run_times": {"this_property": ["HSE06 single point with band energies (14 atoms, 50 k-points, bands at 4 k-points): 10 s on 16 vCPUs (AMD EPYC).", "r²SCAN single point with independent-particle optics, 2 runs (14 atoms, 5×5×5 k-mesh): 10 s (1 k-point for the optics, 27 empty bands) and 3.1 min (38 empty bands) on 4 vCPUs (AMD EPYC).", "Together these used 16 vCPU-minutes."]}}